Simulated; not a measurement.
{"series": "Permittivity and gap: perovskite BaZrO₃ with 1 M for Zr and 1 N for O in 8 formula units, in the lowest arrangement found, stress-free", "what_changes": "M", "about": "These values are gathered from the members' own records, and the series may have further members that aren't given here. A pair of members is compared in the methods that have both. The methods disagree on it if two put it in opposite orders, each by more than any stated margin, and it's otherwise too close to tell if one is within that margin. Signs are counted likewise. A percentage is null where the mean size is within the margin. Agreement between methods doesn't show that they're right.", "quantities": [{"quantity": "1000 over the mean static permittivity", "methods_and_checks": ["DFT in VASP at 0 K, in small ordered cells, from structures that the learned potential PET-MAD proposed. Each functional has its own relaxations. A ferroelectric cell's permittivity is that of one frozen domain. So a dopant or strain that makes it more polar can lower it here, and yet raise it at room temperature, by bringing the Curie point nearer. No such permittivity has a check against measurements. Of the checks against measurements that bear on such cells, r²SCAN+rVV10 passed 2 and missed 1, as the members' records say. It missed the check of changes with doping and alloying. A doped cell is one arrangement in one shape of cell, either of which can decide the sign of a change."], "members": [{"member": "Nb", "note": "By formal charges, its ions' shifts give a polarisation in µC/cm² of 6.2 in r²SCAN+rVV10, 6 in PBEsol and 5.3 in the LDA. Its own record lists a doubt.", "r²SCAN+rVV10": 18.5, "PBEsol": 15.7, "LDA": 18.2}, {"member": "Ta", "note": "By formal charges, its ions' shifts give a polarisation in µC/cm² of 4 in r²SCAN+rVV10, 4 in PBEsol and 3.6 in the LDA. Its own record lists a doubt.", "r²SCAN+rVV10": 18.8, "PBEsol": 16.3, "LDA": 18.9}], "agreement": {"margin": 0.4, "all methods": {"on_each_member's_sign": {"agree": 2, "disagree": 0}, "on_each_pair's_order": {"agree": 0, "disagree": 0, "too_close_to_tell": 1}}, "PBEsol against r²SCAN+rVV10": {"on_each_member's_sign": {"agree": 2, "disagree": 0}, "on_each_pair's_order": {"agree": 0, "disagree": 0, "too_close_to_tell": 1}, "mean_difference": -2.65, "mean_absolute_difference_as_percent_of_the_mean_size": 14.2, "mean_absolute_difference_in_changes_between_members_as_percent_of_their_mean_size": null}, "LDA against r²SCAN+rVV10": {"on_each_member's_sign": {"agree": 2, "disagree": 0}, "on_each_pair's_order": {"agree": 0, "disagree": 0, "too_close_to_tell": 1}, "mean_difference": -0.1, "mean_absolute_difference_as_percent_of_the_mean_size": 1.1, "mean_absolute_difference_in_changes_between_members_as_percent_of_their_mean_size": null}}}, {"quantity": "the permittivity between fields of ±1 MV/cm along the most polarisable axis", "methods_and_checks": ["DFT in VASP at 0 K, in small ordered cells, from structures that the learned potential PET-MAD proposed. Each functional has its own relaxations. For such cells it has no check against measurements. A doped cell is one arrangement in one shape of cell, either of which can decide the sign of a change."], "members": [{"member": "Nb", "note": "Its own record lists a doubt.", "r²SCAN+rVV10": 57.1, "PBEsol": 67.6, "LDA": 58.7}, {"member": "Ta", "note": "Its own record lists a doubt.", "r²SCAN+rVV10": 54.1, "PBEsol": 63.9, "LDA": 54.3}], "agreement": {"margin": 1.7, "all methods": {"on_each_member's_sign": {"agree": 2, "disagree": 0}, "on_each_pair's_order": {"agree": 1, "disagree": 0}}, "PBEsol against r²SCAN+rVV10": {"on_each_member's_sign": {"agree": 2, "disagree": 0}, "on_each_pair's_order": {"agree": 1, "disagree": 0}, "mean_difference": 10.1, "mean_absolute_difference_as_percent_of_the_mean_size": 18.3, "mean_absolute_difference_in_changes_between_members_as_percent_of_their_mean_size": 23.3}, "LDA against r²SCAN+rVV10": {"on_each_member's_sign": {"agree": 2, "disagree": 0}, "on_each_pair's_order": {"agree": 1, "disagree": 0}, "mean_difference": 0.9, "mean_absolute_difference_as_percent_of_the_mean_size": 1.6, "mean_absolute_difference_in_changes_between_members_as_percent_of_their_mean_size": 46.7}}}, {"quantity": "the gap, in eV", "methods_and_checks": ["DFT in VASP at 0 K, in small ordered cells, from structures that the learned potential PET-MAD proposed. Each functional has its own relaxations, but for the hybrids and any G₀W₀, which are on the r²SCAN+rVV10 structures. Of the checks against measurements that bear on such cells, HSE06 passed 1 and missed none, as the members' records say. A doped cell is one arrangement in one shape of cell, either of which can decide the sign of a change."], "members": [{"member": "Nb", "note": "Its own record lists a doubt.", "r²SCAN+rVV10": 2.83, "PBEsol": 2.34, "LDA": 2.27, "HSE06": 3.81, "dielectric-dependent hybrid": 4.1}, {"member": "Ta", "note": "Its own record lists a doubt.", "r²SCAN+rVV10": 2.93, "PBEsol": 2.46, "LDA": 2.39, "HSE06": 3.82, "dielectric-dependent hybrid": 4.11}], "agreement": {"margin": 0.02, "all methods": {"on_each_member's_sign": {"agree": 2, "disagree": 0}, "on_each_pair's_order": {"agree": 0, "disagree": 0, "too_close_to_tell": 1}}, "PBEsol against r²SCAN+rVV10": {"on_each_member's_sign": {"agree": 2, "disagree": 0}, "on_each_pair's_order": {"agree": 1, "disagree": 0}, "mean_difference": -0.48, "mean_absolute_difference_as_percent_of_the_mean_size": 16.7, "mean_absolute_difference_in_changes_between_members_as_percent_of_their_mean_size": 20.0}, "LDA against r²SCAN+rVV10": {"on_each_member's_sign": {"agree": 2, "disagree": 0}, "on_each_pair's_order": {"agree": 1, "disagree": 0}, "mean_difference": -0.55, "mean_absolute_difference_as_percent_of_the_mean_size": 19.1, "mean_absolute_difference_in_changes_between_members_as_percent_of_their_mean_size": 20.0}, "HSE06 against r²SCAN+rVV10": {"on_each_member's_sign": {"agree": 2, "disagree": 0}, "on_each_pair's_order": {"agree": 0, "disagree": 0, "too_close_to_tell": 1}, "mean_difference": 0.935, "mean_absolute_difference_as_percent_of_the_mean_size": 32.5, "mean_absolute_difference_in_changes_between_members_as_percent_of_their_mean_size": 90.0}, "dielectric-dependent hybrid against r²SCAN+rVV10": {"on_each_member's_sign": {"agree": 2, "disagree": 0}, "on_each_pair's_order": {"agree": 0, "disagree": 0, "too_close_to_tell": 1}, "mean_difference": 1.22, "mean_absolute_difference_as_percent_of_the_mean_size": 42.5, "mean_absolute_difference_in_changes_between_members_as_percent_of_their_mean_size": 90.0}}}]}